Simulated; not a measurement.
{"material": "amorphous SiO₂/largely crystalline HfO₂ with an oxide layer of 50% La and 50% Lu", "family": "dipole layers between amorphous silica and largely crystalline hafnia", "design": {"dopant": "La", "codopant": "Lu", "share": 50}, "added_cations_1e14_per_cm2": {"La": 3.63, "Lu": 3.63}, "method": "Learned potentials made this structure. NEP89 quenched the two films, and PET-MAD relaxed them, and then, with every mass set to 25 u, melted the middle of the stack at 5000 K, held it at 3200 K for 4.5 ps, cooled it to 1400 K in 9 ps and then to 100 K, and relaxed it. r²SCAN at 500 eV (PAW, Γ point, dipole correction) then relaxed it for up to 12 steps, towards 0.12 eV/Å. Atoms tagged 0 stayed where the potentials put them, and those tagged 2 moved as one body. The undoped stacks' and crystalline oxides' values were calculated beforehand in the DFT code, with the same PAW files. A threshold shift is the vacuum step of a blank, which is the same stack with a layer of HfO₂, less this stack's.", "check_against_measurements": "This method missed its check: for six elements, differences between mean shifts were 0.32 V off, where 0.25 was allowed and predicting no change gives 0.44. That supports a large change's direction, and not its size. The other quantities are unchecked. No measured shift was compared for Lu.", "limits": "There is no silicon channel, gate metal or fixed charge, and the layer was put at the interface by hand. The potentials have no explicit long-range electrostatics. PET-MAD's energies favour large dipoles more than r²SCAN's do, so it probably exaggerates differences between layers. The slab's free faces can set its gap. The melt's height is fixed by an assumed volume for each oxide, which the added thickness mostly repeats.", "note": "This is one small glass. Its step scatters from glass to glass by 0.6 to 1.2 V, depending on the layer, so only the mean of many is a prediction. A state's shares are as the DFT code divides it among the atoms, and another division would give other shares.", "zero_of_the_shifts": "The blank only adds HfO₂ to HfO₂, which should shift nothing, yet its vacuum step lies 0.26 ± 0.05 V from that of the stack with no layer, for an unknown cause. So the zero of these shifts is unsure by about that much, and those from the blank were mostly more negative than the measured ones.", "threshold_shift_of_all_cells_V": {"mean": -0.413, "standard_error": 0.068, "cells": 128, "mean_from_the_stack_with_no_layer": -0.148}, "r2SCAN": {"vacuum_step_hafnia_less_silica_eV": -1.511, "slab_gap_eV": 4.065, "highest_filled_state_shares": {"O": 0.86, "Si": 0.01, "Hf": 0.01, "Lu": 0.11, "La": 0.01}, "lowest_empty_state_shares": {"O": 0.3, "Si": 0.0, "Hf": 0.17, "Lu": 0.01, "La": 0.52}, "threshold_shift_V": -0.081, "largest_force_left_eV_per_angstrom": 0.503, "dopants": {"La": {"effective_coordination_number": 5.32, "oxygen_bond_angstrom": 2.466, "share_of_its_oxygens_on_Si": 0.48, "share_of_its_oxygens_on_Hf": 0.52}, "Lu": {"effective_coordination_number": 5.28, "oxygen_bond_angstrom": 2.194, "share_of_its_oxygens_on_Si": 0.42, "share_of_its_oxygens_on_Hf": 0.63}}, "Si_O_Si_bridges": 41, "oxygens_on_one_Si": 14, "O_O_bonds": 0}, "structure_from_the_learned_potentials": {"cell_angstrom": [10.5, 10.5, 29.0], "elements": "O O O Si O Si O Si O O O Si Si O Si O Si O O Si O O O Si Si O O O Si Si O Si O Si O Si O Si O Si O O Si O Si O O O O Si O O O O O O O O O O Si O Si O Si O O O O O Si O O O O O Hf O Hf Hf Hf Hf O O O O Hf O O Hf O O Hf O O Hf O O Hf O O O Hf O O O O Hf O Hf Hf O O O Hf O Hf O Hf O Hf O O Hf O O O O O O O O O O Hf Hf O Hf O Hf O O Hf O O O O O O O Lu La Lu O O O La O La Lu Lu La O O", "tags": "00010110010111000001011011011100011010101001101101001010110000110101000111112111221121212222221222112111212122122211121211122221211211212212211211111111111111111111", "positions_angstrom": [[5.747, 2.725, 7.698], [1.735, 3.892, 5.729], [0.318, 4.396, 7.875], [6.34, 2.981, 9.209], [6.294, 5.914, 7.558], [8.374, 1.572, 10.818], [1.872, 3.596, 9.934], [0.259, 4.372, 6.248], [9.318, 0.576, 5.467], [8.709, 2.989, 11.496], [5.131, 6.697, 5.462], [1.361, 8.437, 12.135], [0.925, 4.756, 9.359], [9.604, 3.896, 15.859], [8.843, 1.992, 6.127], [10.344, 5.91, 5.845], [7.461, 5.685, 8.66], [9.013, 8.357, 6.107], [1.593, 8.544, 7.831], [6.233, 7.653, 10.77], [6.5, 4.325, 5.507], [5.729, 8.881, 9.79], [1.826, 9.946, 12.543], [5.953, 2.95, 6.108], [1.665, 7.864, 9.341], [4.876, 6.931, 11.209], [3.918, 0.04, 8.694], [10.23, 4.894, 10.482], [9.882, 4.071, 11.863], [4.307, 8.962, 9.024], [9.634, 3.344, 5.638], [9.035, 6.769, 6.309], [1.346, 0.962, 8.5], [4.931, 3.789, 11.954], [7.925, 0.54, 11.966], [6.416, 5.857, 5.928], [0.688, 8.322, 10.602], [2.049, 9.017, 6.349], [7.152, 1.684, 9.755], [10.226, 0.905, 8.53], [7.182, 6.579, 9.974], [4.352, 7.884, 7.8], [3.193, 3.701, 6.457], [1.583, 6.262, 9.19], [3.887, 6.496, 12.427], [0.735, 9.336, 5.491], [3.067, 8.452, 9.924], [3.704, 4.892, 12.116], [9.304, 1.963, 7.696], [7.123, 0.503, 13.382], [8.743, 6.346, 7.882], [9.842, 10.011, 7.804], [7.503, 2.618, 17.956], [4.4, 3.028, 5.544], [7.023, 1.89, 14.181], [3.531, 5.275, 6.938], [5.227, 3.417, 10.327], [6.23, 4.317, 12.683], [7.236, 1.981, 5.792], [2.794, 10.474, 6.456], [9.833, 9.723, 6.204], [7.792, 6.409, 5.354], [8.938, 10.279, 15.601], [8.024, 9.912, 14.29], [3.943, 6.858, 6.564], [9.757, 1.029, 10.084], [7.516, 4.09, 8.977], [9.246, 5.16, 12.872], [2.828, 7.73, 5.751], [3.059, 2.506, 7.579], [2.815, 0.906, 7.809], [7.083, 8.12, 12.049], [5.67, 9.358, 16.018], [3.931, 2.573, 17.91], [0.482, 7.819, 18.002], [7.537, 8.177, 18.062], [0.521, 5.55, 23.216], [2.221, 5.419, 19.794], [0.73, 2.711, 15.755], [0.552, 1.3, 19.477], [2.272, 8.215, 22.111], [7.52, 5.551, 23.216], [2.286, 0.176, 19.756], [3.97, 7.875, 17.981], [7.521, 6.803, 21.632], [8.239, 0.064, 17.022], [9.27, 8.214, 22.114], [5.738, 2.701, 19.93], [7.518, 4.079, 21.828], [5.767, 2.963, 22.118], [0.519, 9.33, 21.828], [9.268, 4.403, 23.643], [7.521, 0.299, 23.222], [7.518, 1.552, 21.64], [0.602, 10.405, 17.925], [0.52, 0.298, 23.222], [5.775, 9.652, 23.643], [2.27, 4.401, 23.646], [2.357, 4.022, 18.23], [2.234, 2.707, 19.907], [7.523, 9.332, 21.825], [5.738, 7.601, 19.936], [7.622, 6.747, 19.495], [9.191, 0.18, 19.577], [5.765, 1.595, 23.594], [9.308, 8.001, 19.959], [2.268, 6.843, 23.584], [0.486, 6.5, 19.557], [5.77, 6.846, 23.586], [4.019, 5.551, 23.214], [5.746, 3.74, 17.917], [4.016, 4.078, 21.826], [9.268, 9.65, 23.646], [9.272, 1.593, 23.594], [2.283, 9.23, 18.157], [7.11, 5.252, 18.228], [5.604, 9.113, 17.895], [2.267, 1.591, 23.597], [7.554, 1.42, 19.522], [5.767, 4.405, 23.64], [4.021, 1.274, 19.442], [2.09, 4.096, 16.144], [9.812, 8.911, 15.921], [2.268, 2.96, 22.121], [0.52, 6.802, 21.631], [4.02, 6.803, 21.631], [2.272, 9.649, 23.641], [2.071, 8.659, 16.076], [9.272, 6.844, 23.588], [3.903, 10.423, 17.85], [2.257, 7.979, 19.922], [0.52, 1.551, 21.639], [7.71, 6.831, 14.518], [9.25, 5.489, 19.69], [9.268, 2.963, 22.12], [3.876, 6.652, 19.554], [4.017, 1.552, 21.639], [5.773, 8.215, 22.112], [9.346, 2.684, 19.945], [4.022, 0.298, 23.221], [4.024, 9.331, 21.828], [0.639, 2.574, 17.8], [9.378, 9.22, 18.16], [0.52, 4.078, 21.829], [0.239, 8.113, 13.322], [4.223, 5.091, 18.329], [5.962, 0.153, 19.275], [2.201, 1.397, 14.941], [4.213, 2.461, 12.624], [0.576, 3.228, 12.58], [1.219, 10.027, 14.686], [4.67, 1.622, 14.945], [8.818, 7.213, 12.866], [5.651, 10.339, 13.407], [10.059, 0.898, 15.165], [4.504, 6.945, 13.829], [0.787, 6.796, 15.944], [5.667, 3.534, 15.966], [7.49, 4.312, 14.544], [6.06, 8.274, 14.255], [9.216, 3.993, 18.134], [2.166, 2.057, 11.541], [0.612, 5.281, 17.881], [2.42, 7.21, 12.282]]}, "structure_after_r2SCAN": {"cell_angstrom": [10.5, 10.5, 29.0], "elements": "O O O Si O Si O Si O O O Si Si O Si O Si O O Si O O O Si Si O O O Si Si O Si O Si O Si O Si O Si O O Si O Si O O O O Si O O O O O O O O O O Si O Si O Si O O O O O Si O O O O O Hf O Hf Hf Hf Hf O O O O Hf O O Hf O O Hf O O Hf O O Hf O O O Hf O O O O Hf O Hf Hf O O O Hf O Hf O Hf O Hf O O Hf O O O O O O O O O O Hf Hf O Hf O Hf O O Hf O O O O O O O Lu La Lu O O O La O La Lu Lu La O O", "tags": "00010110010111000001011011011100011010101001101101001010110000110101000111112111221121212222221222112111212122122211121211122221211211212212211211111111111111111111", "positions_angstrom": [[5.747, 2.725, 7.698], [1.735, 3.892, 5.729], [0.318, 4.396, 7.875], [6.331, 3.002, 9.172], [6.294, 5.914, 7.558], [8.413, 1.682, 10.799], [1.756, 3.455, 9.974], [0.259, 4.372, 6.248], [9.318, 0.576, 5.467], [8.76, 3.073, 11.557], [5.131, 6.697, 5.462], [1.264, 8.389, 11.906], [0.943, 4.698, 9.36], [9.53, 3.904, 15.276], [8.843, 1.992, 6.127], [10.344, 5.91, 5.845], [7.461, 5.685, 8.66], [9.013, 8.357, 6.107], [1.593, 8.544, 7.831], [6.254, 7.68, 10.757], [6.5, 4.325, 5.507], [5.709, 8.869, 9.777], [1.731, 9.907, 12.222], [5.953, 2.95, 6.108], [1.68, 7.771, 9.268], [4.909, 7.103, 11.476], [3.918, 0.04, 8.694], [10.258, 4.949, 10.475], [9.845, 4.275, 11.896], [4.287, 8.961, 9.02], [9.634, 3.344, 5.638], [9.035, 6.769, 6.309], [1.346, 0.962, 8.5], [4.814, 3.769, 11.714], [7.961, 0.552, 11.82], [6.416, 5.857, 5.928], [0.594, 8.234, 10.409], [2.049, 9.017, 6.349], [7.172, 1.757, 9.762], [10.226, 0.905, 8.53], [7.074, 6.538, 9.961], [4.352, 7.884, 7.8], [3.193, 3.701, 6.457], [1.703, 6.163, 9.151], [3.708, 6.411, 12.314], [0.735, 9.336, 5.491], [3.055, 8.398, 9.905], [3.589, 4.877, 11.855], [9.304, 1.963, 7.696], [6.931, 0.406, 13.068], [8.743, 6.346, 7.882], [9.842, 10.011, 7.804], [7.531, 2.588, 17.284], [4.4, 3.028, 5.544], [6.809, 1.753, 13.931], [3.531, 5.275, 6.938], [5.101, 3.421, 10.123], [6.118, 4.373, 12.352], [7.236, 1.981, 5.792], [2.794, 10.474, 6.456], [9.833, 9.723, 6.204], [7.792, 6.409, 5.354], [8.772, 10.404, 15.19], [7.825, 9.833, 13.987], [3.943, 6.858, 6.564], [9.805, 1.135, 10.086], [7.516, 4.09, 8.977], [9.175, 5.445, 12.774], [2.828, 7.73, 5.751], [3.059, 2.506, 7.579], [2.815, 0.906, 7.809], [7.169, 8.196, 11.958], [5.683, 9.381, 15.518], [3.938, 2.422, 17.213], [0.636, 7.757, 17.284], [7.615, 8.124, 17.441], [0.581, 5.41, 22.515], [2.267, 5.282, 19.151], [0.654, 2.833, 14.884], [0.605, 1.227, 18.763], [2.332, 8.074, 21.41], [7.58, 5.411, 22.515], [2.311, 0.069, 19.092], [3.979, 7.734, 17.283], [7.582, 6.663, 20.932], [8.182, 0.125, 16.682], [9.33, 8.074, 21.413], [5.752, 2.589, 19.243], [7.579, 3.939, 21.127], [5.828, 2.823, 21.417], [0.58, 9.189, 21.128], [9.329, 4.263, 22.942], [7.582, 0.158, 22.521], [7.578, 1.412, 20.94], [0.674, 10.358, 17.18], [0.58, 0.158, 22.522], [5.835, 9.511, 22.943], [2.33, 4.261, 22.945], [2.362, 3.885, 17.571], [2.301, 2.59, 19.234], [7.583, 9.192, 21.124], [5.773, 7.501, 19.226], [7.688, 6.647, 18.809], [9.337, 0.04, 18.97], [5.825, 1.455, 22.894], [9.416, 7.876, 19.267], [2.329, 6.703, 22.883], [0.57, 6.415, 18.832], [5.83, 6.706, 22.885], [4.079, 5.41, 22.513], [5.755, 3.668, 17.374], [4.077, 3.937, 21.125], [9.328, 9.51, 22.946], [9.332, 1.453, 22.894], [2.328, 9.152, 17.532], [7.072, 5.195, 17.607], [5.658, 8.994, 17.374], [2.328, 1.451, 22.896], [7.674, 1.245, 18.737], [5.828, 4.265, 22.939], [4.067, 1.164, 18.796], [2.152, 4.099, 15.4], [9.668, 9.02, 15.388], [2.328, 2.82, 21.42], [0.58, 6.662, 20.93], [4.081, 6.663, 20.93], [2.333, 9.508, 22.94], [2.281, 8.742, 15.446], [9.333, 6.704, 22.887], [3.98, 10.318, 17.243], [2.323, 7.855, 19.257], [0.58, 1.41, 20.938], [7.2, 6.78, 14.383], [9.324, 5.408, 18.954], [9.328, 2.823, 21.419], [3.903, 6.52, 18.873], [4.077, 1.412, 20.938], [5.833, 8.074, 21.411], [9.391, 2.55, 19.236], [4.082, 0.158, 22.521], [4.085, 9.19, 21.127], [0.689, 2.542, 17.103], [9.49, 9.086, 17.539], [0.58, 3.938, 21.128], [0.275, 8.107, 13.185], [4.202, 4.988, 17.631], [6.003, 0.039, 18.704], [2.045, 1.367, 14.228], [4.148, 2.449, 12.41], [0.494, 3.482, 12.805], [0.996, 9.969, 14.358], [4.541, 1.482, 14.766], [8.687, 7.483, 13.198], [5.471, 10.245, 12.932], [9.853, 1.016, 14.668], [3.98, 6.74, 13.883], [1.73, 6.502, 15.23], [5.534, 3.51, 15.448], [7.357, 4.293, 14.209], [5.675, 8.161, 13.829], [9.292, 3.894, 17.454], [2.044, 1.91, 11.645], [0.76, 5.208, 17.187], [2.264, 7.105, 12.072]]}, "run_times": ["melt and quench of 2 cells with the learned potential PET-MAD, 64 runs (164 atoms): 2,017 to 5,329 s each on 4 vCPUs (AMD EPYC, Intel Xeon).", "r²SCAN relaxation, 128 runs (164 atoms): 129 to 757 s each on 16 vCPUs (AMD EPYC, Intel Xeon).", "HSE06 single point, 4 runs (164 atoms): 446 to 732 s each on 16 vCPUs (AMD EPYC, Intel Xeon)."]}